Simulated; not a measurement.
{"formula": "Sr3RhTi2O9", "space_group": "P-3m1", "property": "Bader charges", "method": {"name": "r²SCAN, with Bader's analysis of the density", "program": "our DFT code", "known_error": "In our tests on over 100 crystals, our DFT code's and VASP's mean charges of an element differed by 0.01 e in the median, and by about 0.3 e at most, in perchlorates, where our DFT code's match a calculation with all the electrons."}, "notes": ["Sites are numbered by element in the order of the structure's list, and are given only where an element's atoms differ by 0.05 e or more.", "A Bader charge is not an oxidation state: in a salt it's usually smaller, and in an alloy it also counts how the atoms share the space.", "Our own script averages the atoms' charges, and gives any maximum of the density on a bond between two like atoms of a non-metal or metalloid to those atoms.", "Electrons between the atoms, as in an electride, count as an atom's unless the density has a maximum there.", "The remaining notes are on the crystal's structure and ground state.", "Without a U, r²SCAN can turn an insulating oxide or halide with moments into a metal.", "r²SCAN can give a metal moments that are too large, or that the real one lacks, and can choose the wrong order."], "caution": "The crystal's structure or ground state is in some doubt; see the notes after the results.", "structure": {"cell": {"a": 5.525, "c": 6.774}, "sites": [["Sr", "1a", 0, 0, 0], ["Sr", "2d", "1/3", "2/3", 0.3341], ["Rh", "1b", 0, 0, 0.5], ["Ti", "2d", "1/3", "2/3", 0.8336], ["O", "3e", 0.5, 0, 0], ["O", "6i", 0.1678, 0.8322, 0.6684]], "relaxed_in": "r²SCAN", "starting_structure": "a calculated one from the Alexandria database"}, "values": {"mean_charges_e": {"Sr": 1.64, "Rh": 1.67, "Ti": 2.31, "O": -1.24}, "charges_of_unlike_sites_e": {"O1": -1.32, "O2": -1.21}, "mean_basin_volumes_Å3": {"Sr": 15.5, "Rh": 10.2, "Ti": 6.7, "O": 12.1}}, "ground_state": {"method": "r²SCAN", "program": "our DFT code", "energy_above_hull_meV_per_atom": 0, "magnetic_order": "ferromagnetic"}, "notes_on_the_results": {"notes": ["The remaining notes are on the crystal's structure and ground state.", "The Rh ions lie on a symmetry axis and, by a rough count from the net moment, may have their d level partly filled. Uniform strains that split it led to no clearly lower state, but no run started from a Jahn–Teller distortion that alternates from ion to ion. So r²SCAN could have missed a gap that needs such a distortion, or an order of the orbitals or charges.", "The ground state's Fermi level lies about 0.2 eV below a gap of about 1.8 eV, with 1 hole between them for every 15 atoms.", "The ground state leaves out spin–orbit coupling, which is strong on Rh, and can change or remove the moments, and with them the order and any gap."]}, "run_times": {"this_property": ["Our DFT code, r²SCAN single point with Bader charges (15 atoms, 1,152 k-points, spin-polarised): 49 s on 16 vCPUs (AMD EPYC)."]}}